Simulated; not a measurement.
{"title": "Diffusion of In through Ni₂Al₃, by Al vacancies", "series": ["Guests in Ni₂Al₃, on the Al site", "In in intermetallic compounds, on a host atom's site"], "method": "Plane-wave PAW DFT in our DFT code, in a neutral periodic cell of the ideal crystal, of fixed size, at 0 K, with no zero-point energy or spin–orbit coupling. The learned potential PET-MAD-S 1.6 proposed starting structures, and gives none of the values. r²SCAN relaxed them with quicker settings: a 2×2×2 k-mesh, a smearing of 0.2 eV, coarser grids, larger cores for a host's late metals, and plane waves that fade out around 390 eV. r²SCAN's energies are single points at those structures, on a 6×6×6 mesh (interpolated from a coarser one) with that cutoff at 510 eV and a search for lower electronic and magnetic states, and are extrapolated from a smearing of 0.1 eV to none. PBEsol, RPBE and optB86b-vdW gave single points on the coarse mesh, with spin only where r²SCAN has moments and with those structures stretched to each one's own lattice, and take r²SCAN's correction for the mesh.", "search": "The potential found 20 forms and tried 74 paths between them. r²SCAN then made 16 relaxations, screened the saddles that could matter by single points, and made 7 climbing-image elastic bands, from bent starts. No saddle's vibrations were calculated. The search allows one vacancy, within 5.2 Å of the guest, and at most one host atom on a wrong site, so it leaves out clusters of vacancies. This is diffusion through the perfect lattice, while in a real film grain boundaries are often much faster.", "definitions": "The migration barrier is the highest saddle of the lowest path found on which the guest can travel without end, over the defect's lowest form. The pair has to travel as a whole, so the vacancy must also get round the guest, or leave it and come back. A binding energy is positive where the two attract. The activation energies are the highest saddle over the lone guest on its site, with and without the cost of making the vacancy, and hold at low temperature while few guests are paired. But where a vacancy costs less than the binding energy, most guests on these sites are paired in equilibrium, so the one with equilibrium vacancies counts from the pair, and equals the migration barrier. Clusters aren't allowed for. A guest that prefers another sort of site has to pay that difference too. A removed host atom goes to a reservoir at either of two limits. Each is where the host meets that pure element (face-centred cubic Ni; face-centred cubic Al) or, if that comes first, where the other element's vacancies cost nothing. Each method has its own limits, which are named as in r²SCAN. These are outer bounds, which ignore antisites, the host's other compounds and any that the guest would form. A relaxation volume is by how much the defect would swell the crystal at a fixed shape (which the bulk modulus also assumes), and directions are on the conventional cell's three axes.", "known_errors": "Against measurements, the main method's activation energies with equilibrium vacancies, taken at a pure element's chemical potential or midway between the two and not at these records' narrower limits, were 51% off on average (2.25 eV, and at worst 101% too high, for Mo in MoSi₂) for 10 cases in TiC, ZrC, NbC, NiAl, MoSi₂, TiSi₂, CoSi₂ and TiN, and 9 were too high. That misses our mark for the values. The other functionals erred alike. The cell's size and the search's limits explain a part. The rest, which wasn't tested, is probably that real samples are off stoichiometry, and diffuse by clusters of defects or along boundaries. So diffusion in a real film may be many decades faster. The barrier wasn't checked apart from the other terms. In tests, a final mesh 1.6 times as dense moved 9 barriers by 0.01 eV on average (0.4% of their size, and 0.03 eV at most), and 21 vacancies' formation energies by 0.03 eV on average (1.4% of their size, and 0.13 eV at most). Cells of twice the size moved 14 barriers by 0.09 eV on average (3.0% of their size, and 0.39 eV at most), and 12 vacancies' formation energies by 0.07 eV on average (2.3% of their size, and 0.29 eV at most). VASP in our DFT code's place moved 7 barriers by 0.01 eV on average (0.3% of their size, and 0.02 eV at most), and 4 vacancies' formation energies by 0.01 eV on average (0.3% of their size, and 0.02 eV at most). The search can miss a lower path or form. Of 53 routes that a test searched again, twice as hard and with other potentials, 4 ended with a saddle or a resting form over 0.1 eV lower, and 2 with one that much higher, by up to 23% of the barrier. Binding energies are less sure in proportion. The denser mesh moved 7 of them by 0.03 eV on average (9% of their size, and 0.06 eV at most), and the larger cells moved 10 by 0.04 eV (10%, and 0.14 eV at most).", "doubts": ["Some of these results are doubtful; see the notes after them."], "host": {"name": "Ni₂Al₃", "structure": "Ni₂Al₃ type", "space_group": "P-3m1 (164)", "r²SCAN lattice constants, Å": [4.005, 4.005, 4.869], "r²SCAN bulk modulus, GPa": 145, "supercell": "90 sites, at least 11.96 Å from their images", "formation energy, eV per atom": {"r²SCAN": -0.64, "PBEsol": -0.62, "RPBE": -0.6, "optB86b-vdW": -0.62}, "r²SCAN mean Bader charges, e": {"Ni": -2.75, "Al": 1.83}, "r²SCAN chemical potentials, in eV from the pure elements'": {"Ni-rich": {"Ni": 0.0, "Al": -1.06}, "Al-rich": {"Ni": -1.6, "Al": 0.0}}}, "values": {"migration barrier, eV": {"r²SCAN": 1.14, "PBEsol": 1.11, "RPBE": 1.04, "optB86b-vdW": 1.06}, "vacancy's formation energy, eV": {"against pure Al": {"r²SCAN": 3.22, "PBEsol": 3.15, "RPBE": 2.77, "optB86b-vdW": 2.96}, "Ni-rich": {"r²SCAN": 2.15, "PBEsol": 2.12, "RPBE": 1.78, "optB86b-vdW": 1.93}, "Al-rich": {"r²SCAN": 3.22, "PBEsol": 3.15, "RPBE": 2.77, "optB86b-vdW": 2.96}}, "activation energy with equilibrium vacancies, eV": {"Ni-rich": {"r²SCAN": 2.87, "PBEsol": 2.66, "RPBE": 2.41, "optB86b-vdW": 2.48}, "Al-rich": {"r²SCAN": 3.93, "PBEsol": 3.69, "RPBE": 3.4, "optB86b-vdW": 3.51}}, "binding energy of the lowest pair, eV": {"r²SCAN": 0.42, "PBEsol": 0.57, "RPBE": 0.41, "optB86b-vdW": 0.51}, "activation energy at a fixed concentration of vacancies, eV": {"r²SCAN": 0.71, "PBEsol": 0.54, "RPBE": 0.63, "optB86b-vdW": 0.55}, "the path's highest hop that moves the guest": {"in which": "the guest moves 2.09 Å", "its top over the lowest pair, eV": {"r²SCAN": 0.57, "PBEsol": 0.63, "RPBE": 0.47, "optB86b-vdW": 0.56}}, "directions": "That barrier is for travel within the (0 0 1) plane or any equivalent. A vacancy that goes further than 5.2 Å from the guest wasn't tried, and might open more directions at that barrier.", "migration barrier in all three dimensions (an upper bound), eV": {"r²SCAN": 1.57, "PBEsol": 1.62, "RPBE": 1.44, "optB86b-vdW": 1.51}, "agreement": "r²SCAN, PBEsol, RPBE and optB86b-vdW put the migration barrier from 1.04 to 1.14 eV, a spread of 9% of r²SCAN's value."}, "rates": {"about": "Each is log₁₀ of a rate in s⁻¹, as ν exp(−E/kT) with that functional's energy. ν is 4.6 THz, the frequency in a sine-shaped well of the limiting hop's r²SCAN height, length and mass. That leaves out the entropy and the number of equivalent hops, which can add two or more decades, and an error of 0.1 eV is 0.75 decades at 400 °C.", "one pair's passages over the highest saddle": {"100 °C": {"r²SCAN": -2.7, "PBEsol": -2.3, "RPBE": -1.3, "optB86b-vdW": -1.7}, "400 °C": {"r²SCAN": 4.2, "PBEsol": 4.3, "RPBE": 4.9, "optB86b-vdW": 4.7}, "800 °C": {"r²SCAN": 7.3, "PBEsol": 7.4, "RPBE": 7.8, "optB86b-vdW": 7.7}}}, "the lowest form, in r²SCAN": {"form": "The guest is on a site of Al, 0.29 Å from its centre. Empty or shared site: Ni (2.2 Å from the guest). An atom of Ni (2.6 Å from the guest) stands on a site of Al.", "guest's nearest atoms' distances, Å": {"Ni": [2.59, 2.59, 2.7, 2.71, 2.71], "Al": [2.82, 2.82, 3.02, 3.02, 3.15]}, "guest's Bader charge, e": 0.1, "guest's Bader volume, Å³": 21.2, "guest's moment, μB": 0.0, "relaxation volume, Å³": -2.3, "atoms around the guest (x y z from it, Å)": "Ni -1.91 1.11 -1.34; Ni -1.98 1.14 1.21; Ni 0.12 -2.40 -1.25; Ni 0.13 -0.07 -2.70; Ni 2.14 1.10 -1.25; Al 0.13 -2.55 1.18; Al 2.28 1.17 1.18; Al -1.89 -1.22 -2.02; Al 0.12 2.25 -2.02; Al 2.12 -1.22 -1.98; Al -1.79 -1.10 2.72; Al 0.06 2.10 2.73"}, "the highest saddle, in r²SCAN": {"on a hop in which": "an atom of Al moves 2.39 Å", "that atom's nearest atoms' distances, Å": {"Ni": [2.24, 2.24]}, "guest's nearest atoms' distances, Å": {"Ni": [2.49, 2.56, 2.58, 2.61, 2.62], "Al": [2.77, 2.78, 2.8, 2.94, 2.96, 2.97]}, "guest's Bader charge, e": 0.03, "guest's Bader volume, Å³": 19.3, "guest's moment, μB": 0.0, "relaxation volume, Å³": 4.3, "atoms around the guest (x y z from it, Å)": "Ni 0.02 -0.02 2.49; Ni 0.02 -0.02 -2.56; Ni -2.00 1.18 -1.12; Ni 2.07 1.17 -1.09; Ni 0.01 -2.37 -1.10; Al 2.08 1.17 1.40; Al 0.00 -2.41 1.39; Al -2.16 1.14 1.35; Al -2.01 -1.17 -1.80; Al 0.02 2.31 -1.85; Al 2.03 -1.18 -1.82"}, "path": {"about": "Energies here are r²SCAN's with the quicker settings, over form A, which is the lowest with the final ones. These hops can be repeated without end, and each round advances the guest by 2.0 Å along [1 0 0] on average.", "forms": {"A": {"energy, eV": 0.0, "form": "The guest is on a site of Al, 0.29 Å from its centre. Empty or shared site: Ni (2.2 Å from the guest). An atom of Ni (2.6 Å from the guest) stands on a site of Al."}, "B": {"energy, eV": 0.13, "form": "The guest is on a site of Al, 0.32 Å from its centre. Empty site: Al (2.4 Å from the guest)."}, "C": {"energy, eV": 0.51, "form": "The guest is on a site of Al, 0.08 Å from its centre. Empty site: Al (4.0 Å from the guest)."}, "D": {"energy, eV": 0.51, "form": "The guest is on a site of Al, 0.07 Å from its centre. Empty site: Al (4.8 Å from the guest)."}}, "hops": [{"from": "B", "to": "C", "in which": "an atom of Al moves 2.38 Å", "top, eV": 0.96}, {"from": "C", "to": "D", "in which": "an atom of Al moves 2.39 Å", "top, eV": 1.17}, {"from": "D", "to": "C", "in which": "an atom of Al moves 2.39 Å", "top, eV": 1.17}, {"from": "C", "to": "B", "in which": "an atom of Al moves 2.38 Å", "top, eV": 0.96}, {"from": "B", "to": "B", "in which": "the guest moves 2.09 Å", "top, eV": 0.61}]}, "notes_on_the_results": {"doubts": ["A host atom's hop limits the path, and atoms can take wrong sites well under its top. Cycles with two host atoms on wrong sites weren't tried, so the barrier is an upper bound.", "The host's atoms are arranged otherwise in the lowest pair than round the lone vacancy. The other methods take r²SCAN's choice for each, which may itself make their binding energies differ."]}, "run_times": ["r²SCAN relaxation of the perfect supercell, in our DFT code (90 atoms): 26 s on 16 vCPUs (AMD EPYC).", "r²SCAN single points at the full cutoff, on the fine mesh with a search for lower electronic states, and on the coarse mesh, in our DFT code, 10 runs (89 to 90 atoms): 24 to 31 s each on one H100.", "single points in PBEsol, RPBE, optB86b-vdW, in our DFT code, 4 runs (89 to 90 atoms): 9 to 36 s each on one H100.", "relaxations of a reference crystal or molecule in each functional, in our DFT code, 8 runs (1 to 5 atoms): 6 to 34 s each on 8 vCPUs (AMD EPYC, Intel Xeon).", "a search for forms and paths with the learned potential PET-MAD-S 1.6, which only proposes structures (89 atoms): 579 s on 8 vCPUs (AMD EPYC).", "a stretch of the search for the lowest path, which is many r²SCAN relaxations and elastic bands, in our DFT code (89 atoms): 96 s on one H100.", "a search for single sites' forms with the learned potential PET-MAD-S 1.6, which only proposes structures, 2 runs (89 to 90 atoms): 159 to 449 s each on 4 vCPUs (AMD EPYC).", "r²SCAN relaxations of one site, in our DFT code, 2 runs (89 to 90 atoms): 93 to 208 s each on 8 vCPUs (AMD EPYC, AMD EPYC 9755)."]}